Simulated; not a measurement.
{"property": "core-level binding energies and their shifts (XPS)", "surface": "bare Cu(100)", "species": "What this step leaves on the surface.", "step": "Dissociative adsorption, on bare Cu(100): ZnEt₂ dissociates at its bond to Et", "equation": "ZnEt₂ → ZnEt* + Et*", "notation": "A star marks what is bound to the surface. Et is ethyl.", "molecules": ["ZnEt₂, diethylzinc (DEZ)"], "structure_from": "r²SCAN+rVV10 in our DFT code relaxed it, after a search with a learned potential. In that functional the step's energy is -1.80 eV, where a negative one is downhill. That doesn't show that the step occurs, and the product may have lower forms.", "series": ["Core levels after a step on several surfaces: ZnEt₂ dissociates at its bond to Et, changing the surface"], "slab": "The slab was cut from the bulk crystal, with 4 atomic layers. The lowest 2 are held at the bulk's places. Here its cell has 64 Cu, Zn, 4 C and 10 H in all, on 1.01 nm², which makes 0.99 of the added species per nm².", "definition": "A binding energy is the energy that takes one electron out of that atom's core shell, with the other electrons relaxed and the nuclei held, as in the main line of an X-ray photoelectron spectrum (XPS). It counts from the Fermi level. For a shift from a gas, the clean face's work function is added. A shift is this line less the other, so that a positive one is a higher binding energy. Its initial-state part is the change in the depth of the shell's Kohn–Sham level without a hole, and its final-state part is the rest, which is negative where the hole is better screened. Satellites, multiplets and vibrations are left out.", "method": "Plane-wave PAW DFT in VASP 6.6.1, in r²SCAN, RPBE and PBEsol, all on that one structure, with a cutoff of 450 eV, real-space projectors, Gaussian smearing of 0.15 eV, a shifted 4×4 mesh, and the Coulomb kernel cut off across the vacuum. The PAW files are Cu, Zn, C and H. Each energy is the difference of two self-consistent total energies, with and without the hole (ΔSCF). The hole is spherical and has no spin, and the rest of the core is frozen. The runs have no spin. The electron goes to the Fermi level. Our own classical correction, for a charge and its mirror image with the calculated dipole, takes out the repulsion of the hole's periodic images. Charges are Bader's, from critic2, and count the hole's own. They're only a rough guide to a shift, since a hole makes its atom's basin swell, and the border between two atoms of one element moves easily. So a species' gain of Bader electrons overstates what the hole draws from the slab, most of all where its atom is bonded to the surface. A bond here is a distance within about 0.4 Å of the sum of two covalent radii.", "scale": "The calculation gives only differences, so each functional is made to match one measured line of each element, which no shift depends on: Zn 2p3/2 at 1021.8 eV from the Fermi level in zinc (as given by the X-Ray Data Booklet); C 1s at 290.84 eV in CH4 gas (as given by Wang and Chong, 2025); Cu 2p3/2 at 932.7 eV from the Fermi level in copper (as given by the X-Ray Data Booklet).", "known_errors": "Our lab check was on faces of metals, clean and with atoms or small molecules. r²SCAN missed 19 measured shifts of the substrate's own top atoms by 0.07 eV on average, or 20% of their mean size (RPBE by 0.06 eV and PBEsol by 0.06 eV), and by 0.1 at most, and had the right sign in 15 of the 15 of 0.2 eV or more. It missed 34 binding energies by 0.20 eV on average, or 0.05% (RPBE by 0.26 eV and PBEsol by 0.27 eV), and by 0.7 at most. In a change of those from one species or surface to another it missed by 0.29 eV, or 23% of the changes' mean size. That met our own marks. It had no case like this one, with such a species on this sort of substrate, so these values' errors may be larger. The scale of Zn is set in a metallic crystal, and carries over to other materials less well. On such scales r²SCAN's binding energies of gases were off from measurements by -0.1 to +0.1 eV for Sn, -1.2 to -0.3 eV for Ti, -1.1 to -0.3 eV for Cr, +0.3 to +0.4 eV for Fe and +0.2 to +0.9 eV for Co (at most 0.3%), and no other element was tested. A distance between such a line and another element's has that error too, and shifts between like compounds should be surer. On the molecules by which we chose the PAW files, r²SCAN's shifts differed on average from those of all-electron PySCF, whose whole core relaxes, by 0.14 eV for Zn (6%; 3 molecules; 0.29 eV in the final-state part alone), 0.05 eV for C (1%; 10 molecules; 0.03 eV in the final-state part alone) and 0.09 eV for Cu (16%; 3 molecules; 0.10 eV in the final-state part alone). In tests on Al, Cu or Ru, a line moved by 0.02 eV on average and 0.07 at most with the holes twice as far apart, at the same coverage (6 holes, in PBEsol); by 0.01 eV on average and 0.02 at most with a finer k-mesh (6 holes, in PBEsol); by 0.04 eV on average and 0.14 at most with a cutoff of 600 eV and exact projectors (6 holes, in r²SCAN). At the top of a tall species the holes' distance moved one by 0.11 eV. No thicker slab of a metal was tested. No shift of a surface species from a free molecule was checked against measurements, and such a one also has the error of the face's vacuum level. The lines are for this coverage, and include the field of the species in the other cells. In three PBEsol tests outside metals, a quarter of the coverage moved a line by 0.14 to 0.37 eV, or 14 to 27% of the species' change to the vacuum level. A line also depends on its structure: bonds 0.02 Å shorter moved one molecule's Hf 4f by 0.22 eV.", "substrate": {"about": "Its own lines are of a hole in a supercell of 64 atoms of the bulk crystal, at the slab's calculated lattice. The scales' crystals have lattices of their own, so even a pure metal's line can differ a little from the one that sets its scale.", "binding_energy_eV": {"Cu 2p3/2": {"r²SCAN": 932.8, "RPBE": 932.81, "PBEsol": 932.81}}, "clean_face's_work_function_eV": {"r²SCAN": 4.59, "RPBE": 4.37, "PBEsol": 4.68}, "work_function_with_the_species_in_r²SCAN_eV": 4.33}, "lines": [{"line": "Zn 2p3/2", "atom": "Zn1", "which_is": "Zn in C2H5Zn, bonded to C, and to 4 Cu of the surface", "atoms_like_it_with_itself": 1, "bond_lengths_ang": {"C": [1.97], "surface Cu": [2.5, 2.51, 2.51, 2.53]}, "height_over_the_clean_face's_outermost_heavy_atom_ang": 1.8, "binding_energy_eV": {"r²SCAN": 1021.13, "RPBE": 1021.18, "PBEsol": 1021.15}, "shifts": [{"from": "free ZnEt2's Zn bonded to 2 C", "eV": {"r²SCAN": -2.7, "RPBE": -2.73, "PBEsol": -2.53}, "initial-state_part_in_r²SCAN_eV": 0.57, "final-state_part_in_r²SCAN_eV": -3.27}], "in_r²SCAN": {"bader_charge_without_and_with_the_hole_e": [0.44, 0.72], "species'_gain_of_bader_electrons_with_the_hole": 0.78, "correction_for_the_hole's_images_already_included_eV": 0.0}}, {"line": "C 1s", "atom": "C2", "which_is": "C in C2H5, bonded to 2 H and C, and to 2 Cu of the surface", "atoms_like_it_with_itself": 1, "bond_lengths_ang": {"H": [1.1, 1.11], "C": [1.52], "surface Cu": [2.11, 2.14]}, "height_over_the_clean_face's_outermost_heavy_atom_ang": 1.8, "binding_energy_eV": {"r²SCAN": 283.4, "RPBE": 283.49, "PBEsol": 283.56}, "shifts": [{"from": "free ZnEt2's C bonded to 2 H, C and Zn", "eV": {"r²SCAN": -1.47, "RPBE": -1.57, "PBEsol": -1.37}, "initial-state_part_in_r²SCAN_eV": 1.47, "final-state_part_in_r²SCAN_eV": -2.94}], "in_r²SCAN": {"bader_charge_without_and_with_the_hole_e": [-0.36, -1.13], "species'_gain_of_bader_electrons_with_the_hole": 0.68, "correction_for_the_hole's_images_already_included_eV": -0.01}}, {"line": "C 1s", "atom": "C3", "which_is": "C in C2H5Zn, bonded to 2 H, C and Zn", "atoms_like_it_with_itself": 1, "bond_lengths_ang": {"H": [1.09, 1.09], "C": [1.53], "Zn": [1.97]}, "height_over_the_clean_face's_outermost_heavy_atom_ang": 3.7, "binding_energy_eV": {"r²SCAN": 283.11, "RPBE": 283.24, "PBEsol": 283.28}, "shifts": [{"from": "free ZnEt2's C bonded to 2 H, C and Zn", "eV": {"r²SCAN": -1.76, "RPBE": -1.82, "PBEsol": -1.66}, "initial-state_part_in_r²SCAN_eV": 0.53, "final-state_part_in_r²SCAN_eV": -2.29}], "in_r²SCAN": {"bader_charge_without_and_with_the_hole_e": [-0.29, -1.13], "species'_gain_of_bader_electrons_with_the_hole": 0.69, "correction_for_the_hole's_images_already_included_eV": -0.14}}, {"line": "C 1s", "atom": "C4", "which_is": "C in C2H5, bonded to 3 H and C", "atoms_like_it_with_itself": 1, "bond_lengths_ang": {"H": [1.1, 1.1, 1.1], "C": [1.52]}, "height_over_the_clean_face's_outermost_heavy_atom_ang": 2.6, "binding_energy_eV": {"r²SCAN": 284.24, "RPBE": 284.27, "PBEsol": 284.2}, "shifts": [{"from": "free ZnEt2's C bonded to 3 H and C", "eV": {"r²SCAN": -1.54, "RPBE": -1.68, "PBEsol": -1.53}, "initial-state_part_in_r²SCAN_eV": 0.91, "final-state_part_in_r²SCAN_eV": -2.45}], "in_r²SCAN": {"bader_charge_without_and_with_the_hole_e": [0.01, -1.11], "species'_gain_of_bader_electrons_with_the_hole": 0.51, "correction_for_the_hole's_images_already_included_eV": -0.04}}, {"line": "C 1s", "atom": "C5", "which_is": "C in C2H5Zn, bonded to 3 H and C", "atoms_like_it_with_itself": 1, "bond_lengths_ang": {"H": [1.09, 1.09, 1.1], "C": [1.53]}, "height_over_the_clean_face's_outermost_heavy_atom_ang": 3.9, "binding_energy_eV": {"r²SCAN": 284.38, "RPBE": 284.48, "PBEsol": 284.38}, "shifts": [{"from": "free ZnEt2's C bonded to 3 H and C", "eV": {"r²SCAN": -1.4, "RPBE": -1.48, "PBEsol": -1.34}, "initial-state_part_in_r²SCAN_eV": 0.38, "final-state_part_in_r²SCAN_eV": -1.78}], "in_r²SCAN": {"bader_charge_without_and_with_the_hole_e": [0.01, -1.11], "species'_gain_of_bader_electrons_with_the_hole": 0.56, "correction_for_the_hole's_images_already_included_eV": -0.2}}, {"line": "Cu 2p3/2", "atom": "Cu6", "which_is": "surface Cu bonded to 8 Cu, and to Zn of the species", "atoms_like_it_with_itself": 4, "bond_lengths_ang": {"Cu": "2.49 to 2.52", "species Zn": [2.51]}, "height_over_the_clean_face's_outermost_heavy_atom_ang": 0.0, "binding_energy_eV": {"r²SCAN": 932.64, "RPBE": 932.65, "PBEsol": 932.64}, "shifts": [{"from": "the substrate's own line", "eV": {"r²SCAN": -0.16, "RPBE": -0.16, "PBEsol": -0.17}, "initial-state_part_in_r²SCAN_eV": -0.32, "final-state_part_in_r²SCAN_eV": 0.16}], "in_r²SCAN": {"bader_charge_without_and_with_the_hole_e": [-0.05, 0.42], "correction_for_the_hole's_images_already_included_eV": 0.0}}, {"line": "Cu 2p3/2", "atom": "Cu7", "which_is": "surface Cu bonded to 8 Cu, and to C of the species", "atoms_like_it_with_itself": 2, "bond_lengths_ang": {"Cu": "2.44 to 2.56", "species C": [2.14]}, "height_over_the_clean_face's_outermost_heavy_atom_ang": 0.1, "binding_energy_eV": {"r²SCAN": 932.53, "RPBE": 932.55, "PBEsol": 932.55}, "shifts": [{"from": "the substrate's own line", "eV": {"r²SCAN": -0.27, "RPBE": -0.27, "PBEsol": -0.26}, "initial-state_part_in_r²SCAN_eV": -0.3, "final-state_part_in_r²SCAN_eV": 0.03}], "in_r²SCAN": {"bader_charge_without_and_with_the_hole_e": [0.15, 0.64], "correction_for_the_hole's_images_already_included_eV": 0.0}}], "agreement_of_the_functionals": {"shifts_whose_sign_they_agree_on": 7, "shifts_whose_sign_they_disagree_on": 0, "their_mean_span": "0.12 eV, or 9% of the shifts' mean size"}, "clean_face's_top_atoms'_binding_energies_in_r²SCAN_eV": ["Cu bonded to 8 Cu, 0.0 Å deep: 932.43", "Cu bonded to 12 Cu, 1.7 Å deep: 932.76"], "structure": {"about": "In Å, with z along the outward normal. The atoms with lines are numbered, and the rest of the species and the slab's nearest atoms follow.", "cell_ang": [[10.07, 0.0, 0.0], [0.0, 10.07, 0.0], [0.0, 0.0, 21.0]], "atoms": ["Zn1 0.00 0.00 0.00", "C2 -6.23 2.55 0.06", "C3 -0.32 0.24 1.92", "C4 -4.91 2.61 0.81", "C5 -1.68 0.89 2.16", "Cu6 -1.26 -1.25 -1.78", "Cu7 -6.30 1.31 -1.68", "H -1.76 1.86 1.68", "H -2.50 0.27 1.77", "H -1.88 1.04 3.23", "H -0.25 -0.74 2.40", "H 0.49 0.86 2.32", "H -4.34 3.53 0.59", "H -5.05 2.58 1.90", "H -4.25 1.76 0.56", "H -6.79 1.64 0.35", "H -6.90 3.36 0.39", "Cu -6.29 3.75 -1.68", "Cu -3.74 1.25 -1.80", "Cu -3.74 -6.27 -1.80", "Cu -2.52 -2.51 -3.52", "Cu 0.00 -2.51 -3.53", "Cu -2.52 0.00 -3.54", "Cu 1.25 -1.25 -1.77", "Cu 1.22 1.26 -1.80", "Cu 0.00 0.00 -3.56", "Cu -3.78 -1.26 -1.79", "Cu -1.26 -3.77 -1.79", "Cu -1.26 1.27 -1.79", "Cu -7.55 2.52 -3.52", "Cu -5.04 2.52 -3.52", "Cu -5.06 0.03 -3.50", "Cu -7.54 0.03 -3.51", "Cu -6.30 -1.25 -1.79", "Cu -8.85 3.79 -1.81", "Cu -1.26 -1.25 -5.32", "Cu 1.26 -3.76 -1.79", "Cu -3.78 -3.76 -1.79"]}, "run_times": ["the ground state of a slab in VASP, in PBEsol and then RPBE and then r²SCAN (79 atoms): 2,855 s on 16 vCPUs (AMD EPYC).", "a core hole of a slab in VASP, in PBEsol and then RPBE and then r²SCAN, 7 runs (79 atoms): 1,516 to 1,996 s each on 16 vCPUs (AMD EPYC, Intel Xeon)."]}